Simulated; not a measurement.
{"formula": "Sr3SiO", "space_group": "Pnma", "property": "a calculation that gave no result", "of": {"calculation": "a search for hops in a learned potential", "settings": {"ion": "O", "by": "interstitial"}}, "method": {"name": "a search for hops in a learned potential, for the crystal as relaxed in r²SCAN+rVV10", "program": "UPET 0.3.1, and the DFT code"}, "caution": "The crystal's structure or ground state is in some doubt; see the notes after the results.", "structure": {"cell": {"a": 7.099, "b": 10.044, "c": 7.103}, "sites": [["Sr", "4c", 0.0069, 0.25, 0.0559], ["Sr", "8d", 0.2235, 0.0289, 0.7233], ["Si", "4c", 0.4811, 0.25, -0.004], ["O", "4a", 0, 0, 0]], "relaxed_in": "r²SCAN+rVV10", "starting_structure": "a measured one from the Crystallography Open Database"}, "ground_state": {"method": "r²SCAN+rVV10", "program": "dft", "energy_above_hull_meV_per_atom": 0, "magnetic_order": "none"}, "notes_on_the_results": {"notes": ["No barrier is given for interstitial O, since the search in the learned potential failed to reach the saddle of a hop that may decide the barrier, and a second search, in PET-OMat, gave no sound path either. So DFT had no sound path to calculate. The search ran in the learned potential PET-MAD, in a supercell of 80 atoms that repeats every 14.2 Å, with the crystal's lattice held. The interstitial and its saddles were then relaxed again in a cell of 320 atoms (20.1 Å), whose energies are given. The potential has no notion of charge. The interstitial can rest in several forms. Form A is at (0.02, 0.75, 0.28), with 1 Si at 1.77 Å and 5 Sr at 2.48 to 2.71 Å. Form B, which is 0.12 eV higher, is at (0.10, 0.13, 0.39), with 1 Si at 1.78 Å and 5 Sr at 2.49 to 2.87 Å. Form C, which is 0.21 eV higher, is at (0.33, 0.25, 0.16), with 1 Si at 1.75 Å and 4 Sr at 2.45 to 2.65 Å. Energies are counted from the interstitial's lowest form. The interstitial's lowest hops are one from form B to form B, of 2.33 Å along b, with its saddle at 0.33 eV; one from form B to form C, of 2.32 Å, at 0.43 eV; one from form A to form B, of 2.77 Å, at 0.47 eV; one from form A to form C, of 2.97 Å in the ac plane, at 0.61 eV; one from form A to form B, of 4.00 Å, at 1.62 eV. Of 32 candidate hops, 12 were followed to a saddle, and 4 of those proved to be several hops in a row. As the potential relaxes them, without DFT, the hops that it followed to a saddle cross the crystal along a at 1.62 eV, which is at best an upper limit. That figure doesn't count as a value. Halfway along, and roughly relaxed by the potential in the smaller cell, one hop whose saddle wasn't reached lies at 0.38 eV. The search broke down there, so that is no result. Its band had its highest image at 2.04 eV when given up, which is no result either. The search was then repeated with PET-OMat as the potential. As the potential relaxes them, without DFT, the hops that it followed to a saddle cross the crystal along a at 1.41 eV, which is at best an upper limit. That figure doesn't count as a value. Halfway along, and roughly relaxed by the potential in the smaller cell, one hop whose saddle wasn't reached lies at 0.57 eV. The search broke down there, so that is no result. Its band had its highest image at 4.80 eV when given up, which is no result either. Every barrier, place, length and energy here, but the perfect crystal's, comes from structures that the learned potential relaxed and DFT didn't. Fixed settings of the search for hops, unless a run says otherwise: BFGS relaxes the defect's forms to 0.015 eV/Å or for 150 steps, whichever comes first. A band starts with 5 to 9 images between its ends, and has springs of 1 eV/Å² and the improved tangent. FIRE moves it to 0.3 eV/Å or for 25 steps, and then, with its top image climbing and looser limits for the others, to 0.04 eV/Å or for 80 steps. A band that passes a resting place is split there. A top image that hasn't settled is then moved on its own, by BFGS. A hop is given up if its ends relax to other places, if over 0.12 eV/Å is left on its top image, or if an atom jumps over 2.2 Å between images. In a larger cell BFGS relaxes each form and saddle to 0.01 eV/Å or for 110 steps, with a saddle kept from moving along its band. Any band still running 120 minutes into the search is stopped, and so is any relaxation at 180 minutes. Within one search, any second potential only recalculates the energies, with no atom moved, and its figures aren't given here.", "The remaining notes are on the crystal's structure and ground state.", "In r²SCAN+rVV10, a gap as narrow as this crystal's is often half the real one, or less."]}, "run_times": {"this_calculation": ["The learned potential PET-MAD, relaxations and nudged elastic bands for an interstitial's hops (81 atoms, at least 12 paths, minima and saddles relaxed again with 321 atoms): 99 min on 16 vCPUs (AMD EPYC).", "The learned potential PET-OMat, relaxations and nudged elastic bands for an interstitial's hops (81 atoms, at least 13 paths, minima and saddles relaxed again with 321 atoms): 50 min on 16 vCPUs (Intel Xeon).", "Together these used 40 vCPU-hours."]}}